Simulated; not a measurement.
{"formula": "Ni5Ir3", "space_group": "Cmmm", "property": "magnetic moments under pressure", "method": {"name": "r²SCAN, from cells of slightly less and more volume with the shape and atoms relaxed, at 0 K", "program": "dft", "known_error": "In our tests of r²SCAN on three strongly magnetic metals, the net moment's fall with pressure was within 12% of the measured one in two of them, but three times too small in YFe₂, and in 29 crystals whose d ln m/d ln V was 1 or more, another meta-GGA found no magnetic order in half, and typically differed by a factor of two in the rest."}, "notes": ["The values leave out spin–orbit coupling.", "The remaining notes are on the crystal's structure and ground state.", "r²SCAN can give a metal moments that are too large, or that the real one lacks, and can choose the wrong order."], "structure": {"cell": {"a": 7.12, "b": 7.333, "c": 3.677}, "sites": [["Ni", "2a", 0, 0, 0], ["Ni", "4e", 0.25, 0.25, 0], ["Ni", "4h", 0.2461, 0, 0.5], ["Ir", "2b", 0.5, 0, 0], ["Ir", "4j", 0, 0.2466, 0.5]], "relaxed_in": "r²SCAN", "starting_structure": "a calculated one from the Alexandria database"}, "values": {"log_moment_slope_with_log_volume": 12.5, "hydrostatic_bulk_modulus_GPa": 254}, "ground_state": {"method": "r²SCAN", "program": "dft", "energy_above_hull_meV_per_atom": 67, "magnetic_order": "ferromagnetic"}, "notes_on_the_results": {"notes": ["With 2% less and more volume (steps of 0.02 in ln V), and the shape and atoms relaxed, in the same magnetic order, the pressure changes by +5.45 and −4.72 GPa, which is a bulk modulus of 254 GPa. Each 1% of volume changes a by 0.45%, b by 0.24% and c by 0.31%.", "The integral of the spin density's size, which is 0.39 μB per atom, changes by −21.55% when squeezed and by +28.61% when stretched, so d ln m/d ln V is 12.54. The net moment changes by −0.593 and +0.790 μB per formula unit."]}, "run_times": {"this_property": ["r²SCAN relaxation in a fixed cell, 8 runs (8 atoms, 900 k-points, spin-polarised): from 18 s (3 steps) to 38 s (2 steps) on 16 vCPUs, summing to 3.3 min."]}}